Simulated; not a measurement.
{"formula": "CuNiFeF6", "space_group": "P4_2nm", "property": "Bader charges", "method": {"name": "r²SCAN+U (U = 2.4 eV on Ni and 2.5 eV on Fe), with Bader's analysis of the density", "program": "our DFT code", "known_error": "In our tests on over 100 crystals, our DFT code's and VASP's mean charges of an element differed by 0.01 e in the median, and by about 0.3 e at most, in perchlorates, where our DFT code's match a calculation with all the electrons."}, "notes": ["A Bader charge is not an oxidation state: in a salt it's usually smaller, and in an alloy it also counts how the atoms share the space.", "Our own script averages the atoms' charges, and gives any maximum of the density on a bond between two like atoms of a non-metal or metalloid to those atoms.", "The remaining notes are on the crystal's structure and ground state.", "r²SCAN+U can choose the wrong magnetic order, or give one to a crystal that really has none."], "caution": "The crystal's structure or ground state is in some doubt; see the notes after the results.", "values": {"mean_charges_e": {"Cu": 1.36, "Ni": 1.51, "Fe": 1.7, "F": -0.76}, "mean_basin_volumes_Å3": {"Cu": 9.3, "Ni": 8.8, "Fe": 9.2, "F": 12.7}}, "structure": {"cell": {"a": 4.628, "c": 9.636}, "sites": [["Cu", "2a", 0, 0, 0], ["Ni", "2a", 0, 0, 0.3343], ["Fe", "2a", 0, 0, 0.6677], ["F", "4c", 0.2028, 0.2028, 0.497], ["F", "4c", 0.1978, 0.1978, 0.1735], ["F", "4c", 0.2007, 0.2007, 0.8323]], "relaxed_in": "r²SCAN+U (U = 2.4 eV on Ni and 2.5 eV on Fe)", "starting_structure": "a calculated one from the Alexandria database"}, "ground_state": {"method": "r²SCAN+U", "program": "our DFT code", "energy_above_hull_meV_per_atom": 29, "magnetic_order": "ferrimagnetic"}, "notes_on_the_results": {"notes": ["The remaining notes are on the crystal's structure and ground state.", "The crystal has moments on Cu, which has no U, and in our tests on such compounds so narrow a gap in r²SCAN+U was typically a seventh of HSE06's."]}, "run_times": {"this_property": ["Our DFT code, r²SCAN+U single point with Bader charges (18 atoms, 200 k-points, spin-polarised): 2.5 min on 4 vCPUs (AMD EPYC)."]}}